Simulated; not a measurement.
{"formula": "Re4Al11", "space_group": "P-1", "property": "plasma frequency and Fermi velocity", "method": {"name": "r²SCAN", "program": "The DFT code and BoltzTraP2 26.3.1", "known_error": "In our tests on 28 metals, its plasma frequencies missed the measured ones by 13% in the median and were mostly too high, most of all in the magnets Fe and FeSn, at 1.7 and 2.6 times the measured."}, "notes": ["BoltzTraP2 interpolated the bands from 522 irreducible k-points. The sums over the Fermi surface are at 300 K, without spin–orbit coupling. The plasma frequency is Drude's, unscreened. All electrons are taken to have one mean free path λ, which isn't calculated. Correlations that make electrons heavier are left out."], "values": {"plasma_frequency_eV": 1.7, "rms_fermi_velocity_1e5_m_per_s": 2.45, "resistivity_times_mean_free_path_1e-16_ohm_m2": 44.7, "lowest_plasma_frequency_eV": 1.23, "highest_plasma_frequency_eV": 1.92, "resistivity_times_mean_free_path_along_best_axis_1e-16_ohm_m2": 36.3, "resistivity_times_mean_free_path_along_worst_axis_1e-16_ohm_m2": 74.8}, "structure": {"cell": {"a": 5.13, "b": 5.168, "c": 8.94, "alpha": 90.78, "beta": 104.86, "gamma": 99.12}, "sites": [["Re", "2i", 0.1567, 0.2776, 0.6041], ["Re", "2i", 0.389, 0.3378, 0.1311], ["Al", "1a", 0, 0, 0], ["Al", "2i", 0.0957, 0.4946, 0.8724], ["Al", "2i", 0.2091, 0.0523, 0.3358], ["Al", "2i", 0.2546, 0.7972, 0.6378], ["Al", "2i", 0.3176, 0.559, 0.3779], ["Al", "2i", 0.4644, 0.1449, 0.8717]], "relaxed_in": "r²SCAN", "starting_structure": "a calculated one from the Materials Cloud three-dimensional crystals database, as copied in the data set Massive Atomic Diversity"}, "ground_state": {"method": "r²SCAN", "program": "dft", "energy_above_hull_meV_per_atom": 0, "magnetic_order": "none"}, "notes_on_the_results": {"notes": ["The plasma frequency is 1.92 eV at 17° from the normal to the ab plane, 1.86 at 9° from [1−10] and 1.23 at 17° from [110], with a root mean square of 1.70. On their own k-mesh, these sums have 0.28 states per eV and atom at the Fermi level.", "The resistivity times λ is 36.3 × 10⁻¹⁶ Ω m² at 11° from [101], 38.3 at 29° from [1−10] and 74.8 at 18° from [110], with a harmonic mean of 44.7."]}, "run_times": {"this_property": ["r²SCAN single point with band energies, 3 runs (15 atoms, 216 k-points): from 16 s (bands at 190 k-points) to 20 s (bands at 320 k-points) on 16 vCPUs (AMD EPYC), summing to 54 s.", "BoltzTraP2, band interpolation and Boltzmann transport, 2 runs (15 atoms, 3 bands): 3 s (190 irreducible k-points) and 4 s (522 irreducible k-points) on 4 vCPUs (AMD EPYC).", "Together these used 15 vCPU-minutes."]}}